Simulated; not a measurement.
{"formula": "Sc3RuGa3Si2", "space_group": "P-62m", "property": "optical response and colour of a metal", "method": {"name": "r²SCAN", "program": "dft", "known_error": "In our tests on 21 metals, its reflectance near 633 nm missed the measured one by 4 percentage points in the median, but by 19 to 28 in copper, TiN and AuAl₂, and in an earlier test by 38 in VN."}, "notes": ["The spectrum is that of independent particles, without local fields or spin–orbit coupling. The free electrons' damping isn't calculated, but taken as 0.1 eV. The transitions between bands are smeared by 0.1 eV, and their lifetimes, which would smooth peaks and dips, are left out.", "A reflectance is a flat surface's at normal incidence, and the colour is that of its mirror reflection in daylight. They and ε are means over polarisations. The film is free-standing and has that mean ε, and the sunlight is AM1.5G. The sphere is far smaller than the wavelength, and a value for a range is a mean over photon energy. The dip is the lowest clear local minimum from 390 to 750 nm, and its place is only rough.", "The lowest plasmon is taken as the first energy at which ε₁ rises through zero with an ε₂ under 2, or under 5 if that zero is sharp. The strongest peak of energy loss can lie far higher. Over 8 eV ε₁ often grazes zero, so the plasmon can be many eV wide, and another zero could have counted. Its energy hasn't been tested against measurement."], "structure": {"cell": {"a": 6.565, "c": 4.072}, "sites": [["Sc", "3f", 0.421, 0, 0], ["Ru", "1a", 0, 0, 0], ["Ga", "3g", 0.7582, 0, 0.5], ["Si", "2d", "1/3", "2/3", 0.5]], "relaxed_in": "r²SCAN", "starting_structure": "a calculated one from the Alexandria database"}, "values": {"unscreened_plasma_energy_of_free_electrons_eV": 2.53, "least_unscreened_plasma_energy_over_polarisations_eV": 2.35, "polarisation_of_plasmon_and_onset": "along c", "lowest_plasmon_eV": 15.78, "interband_onset_eV": null, "reflectance_percent": {"450 nm": 55, "550 nm": 47, "633 nm": 48, "650 nm": 50}, "permittivity_at_633_nm": {"ε1": 9.6, "ε2": 19}, "dip_in_reflectance": {"wavelength_nm": 600, "reflectance_percent": 46}, "interband_ε2": {"0.5 eV": 18, "0.75 eV": 24, "1 eV": 28, "1.25 eV": 21, "1.5 eV": 19, "2 eV": 18, "3 eV": 20, "5 eV": 11}, "colour_CIELAB": {"L*": 75, "a*": 2, "b*": -7, "C*": 7}, "sunlight_absorbed_by_an_opaque_piece_percent": 49, "daylight_through_a_10_nm_film_percent": 22, "width_of_hyperbolic_range_eV": 0.0, "absorption_of_a_small_sphere_in_water_um2_per_um3": {"400 to 700 nm": 9.2, "700 to 1350 nm": 4.0}, "mean_interband_ε2_from_800_to_2500_nm": 22}, "ground_state": {"method": "r²SCAN", "program": "dft", "energy_above_hull_meV_per_atom": 36, "magnetic_order": "none"}, "notes_on_the_results": {"notes": ["The free electrons' plasma energy is 2.53 eV (2.3 across c and 2.9 along c). The plasmon is given for light polarised along c, where the crystal conducts best. That polarisation's ε₁ first rises through zero at 0.55 eV, but with an ε₂ of 19 that is too damped to count as a plasmon. The lowest zero that is sharp, or has little loss, is the plasmon at 15.78 eV.", "Up to 8 eV, the mean ε₂ of the transitions between bands has local peaks of 28 at 1.0 eV and 28 at 2.7 eV. For light polarised along c, the ε₂ of the transitions between bands is already over 1 at 0.3 eV, the lowest energy that is looked at, so no onset is given. A clear window, in which it stays under 1 just above the plasmon, is looked for only where the plasmon lies under 5 eV.", "The absorption of a small sphere of it in water has no strong, clear peak between 0.5 and 5 eV, but rises to 49 μm² per μm³ by 5 eV. The sphere's plasmon needs ε₁ near −3.5 and a small ε₂.", "From 2.79 eV to 2.99 eV, ε₁ is negative for one polarisation and positive for another, and that is the widest of several such stretches. But to count as hyperbolic it has to be larger in size than ε₂ in both, and no such range is 0.05 eV wide. Within that stretch it comes nearest at 2.88 eV, where ε is −2.1 + 24i across c and 8.3 + 19i along c."]}, "run_times": {"this_property": ["r²SCAN single point with independent-particle optics (9 atoms, 539 k-points, 116 bands, k·p interpolation between the k-points): 1.9 min on 4 vCPUs (Intel Xeon)."]}}